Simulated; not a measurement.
{"material": "A free film of anatase (I4₁/amd) TiO2 with (101) faces, 6 layers of cations thick, in a 2×1 cell, at its crystal's own lattice, bare, doped with 1 × (2 In for Ti and 1 O vacancy) in the cell", "series": ["A free film of anatase (I4₁/amd) TiO2 with (101) faces, 6 layers of cations thick, in a 2×1 cell, at its crystal's own lattice, bare, doped with 1 × (a dopant's neutral group) in the cell. What changes is the dopant.", "A free film of TiO2, 6 layers of cations thick, with 4 in each, at its crystal's own lattice, doped with 1 × (2 In for Ti and 1 O vacancy) in the cell. What changes is the phase and its face."], "method": "Plane-wave PAW DFT in VASP 6.6.1, with static nuclei and a 600 eV cutoff, on a neutral periodic film of Ti22In2O47 with 14 Å of vacuum and a dipole correction. It was cut from the crystal's r²SCAN+rVV10 structure (indexed on a cell of 3.775, 3.775 and 9.530 Å at 90.0°, 90.0° and 90.0°), with a face of 7.549 × 5.462 Å at 69.8°. Energies are on a 1×3 k-mesh that is shifted off Γ. Levels are on a 2×2 one with Γ, which can miss a band's edge, and so are HSE06's energies, as differences from r²SCAN+rVV10's. One-shot HSE06 is HSE06's energy and levels on r²SCAN+rVV10's orbitals, without self-consistency. There is no vibrational energy, substrate or electrode. The cell has 24 cation sites, 4 in each layer, so the dopants aren't dilute. At each depth the learned potential PET-MAD, with an electrostatic term of ours, searched their sites and surroundings, from the undoped film's r²SCAN+rVV10 structure. The dopants stay in the named layers of cations, or for an anion beside them, and anything that only balances their charge may lie about a layer further. The middle is only 2 layers under a face's, so it isn't the bulk. It is both central layers, which dopants may share, so the sign of the vacuum's step there can depend on which the search took. r²SCAN+rVV10 relaxed the lowest few, with every atom free and steps from PET-MAD, and the other functionals' values are single points on the lowest that keeps the phase, or failing that the lowest. For the solution energy the undoped film takes up 2 cations of bixbyite In2O3 and gives off 2 cations of rutile TiO2. By our own mark, a doped film keeps its phase if the bonds of the half of its cations that lie furthest from the dopants are, as vectors, within 0.16 Å of the undoped film's on average.", "known_errors": ["r²SCAN+rVV10's segregation energies, against 4 estimated from annealed surfaces (Y in ZrO2 and Al2O3, Ca in MgO and Mg in Al2O3): 143% off on average (our mark is 50%), and 3 are too large in size; 4 of 4 have the right sign. This missed our marks. Their trends across dopants, and the solution energies, are unchecked.", "The crystals' ionisation energies in HSE06, one-shot or self-consistent, against 9 from photoemission on oxides and GaN: 7% off on average (our mark is 10%), and 3 are too large in size; the changes between them are 71% off (mark 50%), and 24 of 27 go the right way. This missed our marks.", "A search with twice the effort, from another seed, found a lower form, by over 0.05 eV a cell, in 3 of 35 of the dopants' depths that keep their phase. The largest gain was 1.05 eV a cell, or 70% of their mean solution energy.", "In PBEsol, Quantum ESPRESSO's energies for each area differ from VASP's by 1.1% on average, in 82 of our bare films.", "On average over the 83 of our bare TiO2 films that had both, one-shot HSE06 differs from self-consistent HSE06 by 1.2% in the energy for each area, -0.04 eV (-0.4%) in the ionisation energy and +0.40 eV (+10.1%) in the gap.", "All these functionals put the anatase, brookite and α-PbO₂-type crystals under rutile, but calorimetry has the first two 27 and 7 meV per cation over it (Ranade et al., 2002), so comparisons of TiO2's phases are biased against rutile.", "A dopant's own empty level may be further off. One-shot gaps are wider than self-consistent ones by 10% in TiO2, 32% in CeO2, and within 5% of them in our other compounds that had both.", "A doped film often has several nearly tied forms, and which is lowest can change the vacuum's step by 1 eV, or as much as its whole size."], "thickness_at_the_crystal's_density_nm": 2.11, "segregation_energy_eV_per_In": {"about": "The film's energy with the dopants there, over that with them in its middle.", "in the top layer": {"r²SCAN+rVV10": -0.276, "r²SCAN": -0.219, "PBEsol": -0.218, "LDA": -0.289, "one-shot HSE06": -0.168, "methods_agree_on_the_sign": "yes"}, "in the second layer": {"r²SCAN+rVV10": -0.02, "r²SCAN": -0.03, "PBEsol": -0.018, "LDA": 0.007, "one-shot HSE06": -0.044, "methods_agree_on_the_sign": "too close to tell"}}, "about_the_edges": "Against the vacuum beside each face. The film's own edges are its last filled and first empty levels, wherever in the film they lie.", "the_undoped_film's_own_edges_eV": {"r²SCAN+rVV10": {"top": {"ionisation_energy": 7.69, "electron_affinity": 5.09}, "bottom": {"ionisation_energy": 7.7, "electron_affinity": 5.1}, "gap": 2.6}, "one-shot HSE06": {"top": {"ionisation_energy": 8.38, "electron_affinity": 4.27}, "bottom": {"ionisation_energy": 8.39, "electron_affinity": 4.28}, "gap": 4.11}}, "about_the_sites": "Coordinations are Hoppe's effective ones, with their weighted bond lengths, and charges are Bader's. A vacancy's place is the undoped film's O site that is left over when the others are paired with the doped film's anions. Those often move so that two or more sites share the vacancy, and another of them, a few Å away, could then as well have been given.", "with_the_dopants": {"in the top layer": {"search": "PET-MAD relaxed 1015 starts, of which 0 left the phase, and r²SCAN+rVV10 relaxed 3. Of PET-MAD's starts, 6 came from the forms that like dopants or hosts take. The others ended +0.08 and +0.10 eV from this one.", "r²SCAN+rVV10_change_in_the_bonds_far_from_them_A": 0.01, "that_change_in_each_layer_from_the_top_A": [0.95, 0.17, 0.06, 0.02, 0.01, 0.01], "solution_energy_eV_per_In": {"r²SCAN+rVV10": 1.173, "r²SCAN": 1.183, "PBEsol": 1.162, "LDA": 1.14, "one-shot HSE06": 1.188, "methods_agree_on_the_sign": "yes"}, "change_from_the_undoped_film_in_the_top's_vacuum_over_the_bottom's_eV": {"r²SCAN+rVV10": -0.59, "r²SCAN": -0.59, "PBEsol": -0.56, "LDA": -0.56}, "the_film's_own_edges_eV": {"r²SCAN+rVV10": {"top": {"ionisation_energy": 7.07, "electron_affinity": 4.45}, "bottom": {"ionisation_energy": 7.67, "electron_affinity": 5.05}, "gap": 2.62}, "one-shot HSE06": {"top": {"ionisation_energy": 7.79, "electron_affinity": 3.64}, "bottom": {"ionisation_energy": 8.38, "electron_affinity": 4.24}, "gap": 4.15}}, "r²SCAN+rVV10_sites": [{"what": "In", "depth_under_the_top_layer_A": -0.34, "coordination": 4.0, "bond_A": 2.049, "bader_charge_e": 1.9}, {"what": "In", "depth_under_the_top_layer_A": 1.05, "distances_to_those_before_A": [3.06], "coordination": 5.8, "bond_A": 2.168, "bader_charge_e": 1.99}, {"what": "O vacancy", "depth_under_the_top_layer_A": -1.11, "distances_to_those_before_A": [1.01, 3.36]}]}, "in the second layer": {"search": "PET-MAD relaxed 802 starts, of which 0 left the phase, and r²SCAN+rVV10 relaxed 3. Of PET-MAD's starts, 6 came from the forms that like dopants or hosts take. The others ended +0.02 and +0.06 eV from this one.", "r²SCAN+rVV10_change_in_the_bonds_far_from_them_A": 0.03, "that_change_in_each_layer_from_the_top_A": [0.35, 0.47, 0.11, 0.05, 0.02, 0.01], "solution_energy_eV_per_In": {"r²SCAN+rVV10": 1.429, "r²SCAN": 1.372, "PBEsol": 1.362, "LDA": 1.437, "one-shot HSE06": 1.313, "methods_agree_on_the_sign": "yes"}, "change_from_the_undoped_film_in_the_top's_vacuum_over_the_bottom's_eV": {"r²SCAN+rVV10": -0.49, "r²SCAN": -0.49, "PBEsol": -0.44, "LDA": -0.44}, "the_film's_own_edges_eV": {"r²SCAN+rVV10": {"top": {"ionisation_energy": 7.08, "electron_affinity": 4.49}, "bottom": {"ionisation_energy": 7.58, "electron_affinity": 4.98}, "gap": 2.6}, "one-shot HSE06": {"top": {"ionisation_energy": 7.8, "electron_affinity": 3.66}, "bottom": {"ionisation_energy": 8.3, "electron_affinity": 4.16}, "gap": 4.14}}, "r²SCAN+rVV10_sites": [{"what": "In", "depth_under_the_top_layer_A": 3.29, "coordination": 4.8, "bond_A": 2.076, "bader_charge_e": 1.98}, {"what": "In", "depth_under_the_top_layer_A": 4.14, "distances_to_those_before_A": [3.1], "coordination": 6.0, "bond_A": 2.131, "bader_charge_e": 2.01}, {"what": "O vacancy", "depth_under_the_top_layer_A": 2.64, "distances_to_those_before_A": [1.81, 4.2]}]}, "in the middle": {"search": "PET-MAD relaxed 802 starts, of which 3 left the phase, and r²SCAN+rVV10 relaxed 3. Of PET-MAD's starts, 6 came from the forms that like dopants or hosts take. The others ended +0.03 and +0.12 eV from this one.", "r²SCAN+rVV10_change_in_the_bonds_far_from_them_A": 0.02, "that_change_in_each_layer_from_the_top_A": [0.01, 0.03, 0.08, 0.51, 0.1, 0.03], "solution_energy_eV_per_In": {"r²SCAN+rVV10": 1.449, "r²SCAN": 1.402, "PBEsol": 1.38, "LDA": 1.429, "one-shot HSE06": 1.356, "methods_agree_on_the_sign": "yes"}, "change_from_the_undoped_film_in_the_top's_vacuum_over_the_bottom's_eV": {"r²SCAN+rVV10": 0.03, "r²SCAN": 0.03, "PBEsol": 0.02, "LDA": 0.02}, "the_film's_own_edges_eV": {"r²SCAN+rVV10": {"top": {"ionisation_energy": 7.71, "electron_affinity": 4.88}, "bottom": {"ionisation_energy": 7.7, "electron_affinity": 4.86}, "gap": 2.84}, "one-shot HSE06": {"top": {"ionisation_energy": 8.41, "electron_affinity": 4.05}, "bottom": {"ionisation_energy": 8.4, "electron_affinity": 4.04}, "gap": 4.36}}, "r²SCAN+rVV10_sites": [{"what": "In", "depth_under_the_top_layer_A": 11.18, "coordination": 5.0, "bond_A": 2.061, "bader_charge_e": 1.94}, {"what": "In", "depth_under_the_top_layer_A": 10.21, "distances_to_those_before_A": [3.05], "coordination": 5.8, "bond_A": 2.135, "bader_charge_e": 2.01}, {"what": "O vacancy", "depth_under_the_top_layer_A": 10.93, "distances_to_those_before_A": [1.85, 3.97]}]}}, "r²SCAN+rVV10_structure_with_the_dopants_in_the_top_layer": {"cell_A": [[7.549, 0.0, 0.0], [1.887, 5.125, 0.0], [0.0, 0.0, 34.3]], "fractional_positions": {"O": "0.7174 0.1221 0.7954; 0.8688 0.5046 0.7782; 0.3898 0.4680 0.7639; 0.5648 0.7879 0.7511; 0.0398 0.8080 0.7509; 0.7175 0.1881 0.7218; 0.2054 0.1672 0.7125; 0.5487 0.6250 0.6793; 0.1435 0.6302 0.6788; 0.9480 0.2070 0.6569; 0.4573 0.1937 0.6560; 0.7780 0.8995 0.6432; 0.2697 0.9343 0.6350; 0.6450 0.4707 0.6129; 0.1173 0.4876 0.6120; 0.5339 0.8992 0.5790; 0.0201 0.9081 0.5785; 0.3841 0.4711 0.5544; 0.8832 0.4748 0.5512; 0.2066 0.1838 0.5368; 0.7049 0.1855 0.5356; 0.5593 0.7549 0.5105; 0.0662 0.7555 0.5102; 0.4558 0.1802 0.4769; 0.9580 0.1794 0.4764; 0.8141 0.7496 0.4510; 0.3140 0.7505 0.4503; 0.6364 0.4609 0.4344; 0.1363 0.4612 0.4340; 0.4937 0.0340 0.4081; 0.9920 0.0341 0.4079; 0.3865 0.4608 0.3749; 0.8858 0.4613 0.3748; 0.2425 0.0347 0.3485; 0.7424 0.0349 0.3483; 0.0653 0.7433 0.3324; 0.5653 0.7434 0.3323; 0.4201 0.3230 0.3054; 0.9204 0.3231 0.3054; 0.3105 0.7616 0.2737; 0.8105 0.7616 0.2737; 0.6689 0.3275 0.2455; 0.1689 0.3276 0.2455; 0.4897 0.0442 0.2237; 0.9897 0.0442 0.2237; 0.3426 0.6324 0.2047; 0.8426 0.6324 0.2046", "Ti": "0.6515 0.4134 0.7635; 0.7818 0.8825 0.7581; 0.6815 0.2817 0.6609; 0.1838 0.2861 0.6589; 0.5429 0.8374 0.6343; 0.0412 0.8464 0.6342; 0.6167 0.5429 0.5571; 0.1145 0.5470 0.5567; 0.4744 0.1096 0.5325; 0.9742 0.1120 0.5321; 0.5458 0.8222 0.4544; 0.0463 0.8225 0.4541; 0.4055 0.3850 0.4308; 0.9052 0.3859 0.4307; 0.4745 0.1066 0.3511; 0.9745 0.1065 0.3511; 0.3352 0.6640 0.3299; 0.8351 0.6641 0.3298; 0.4002 0.4023 0.2460; 0.9002 0.4023 0.2459; 0.2647 0.9444 0.2298; 0.7646 0.9444 0.2298", "In": "0.1411 0.4007 0.7603; 0.3082 0.7709 0.7197"}}, "run_times": ["a crystal's r²SCAN+rVV10 relaxation in VASP, with steps from PET-MAD, 2 runs (6 atoms): 218 to 370 s each on 8 vCPUs (AMD EPYC, Intel Xeon).", "a search of the faces with the learned potential PET-MAD, 4 runs (36 to 72 atoms): 168 to 471 s each on 16 vCPUs (AMD EPYC, Intel Xeon).", "a film's r²SCAN+rVV10 relaxation in VASP, with steps from PET-MAD (36 atoms): 1,035 s on 16 vCPUs (AMD EPYC).", "a film's r²SCAN+rVV10 relaxation in VASP, with steps from PET-MAD, 14 runs (71 to 72 atoms): 1,272 to 2,904 s each on 32 vCPUs (AMD EPYC, Intel Xeon).", "a search of the dopants' sites with the learned potential PET-MAD, 12 runs (71 atoms): 243 to 643 s each on 32 vCPUs (AMD EPYC, Intel Xeon).", "a search of the dopants' sites with the learned potential PET-MAD, 6 runs (71 atoms): 28 to 169 s each on 8 vCPUs (AMD EPYC, Intel Xeon).", "a film's single points in VASP, in r²SCAN+rVV10, r²SCAN, PBEsol and the LDA, with Bader's charges by critic2, 4 runs (71 to 72 atoms): 1,646 to 2,212 s each on 32 vCPUs (AMD EPYC).", "a film's one-shot HSE06 single point in VASP, after one in r²SCAN+rVV10, 3 runs (71 atoms): 2,746 to 3,507 s each on 16 vCPUs (AMD EPYC, Intel Xeon).", "a film's one-shot HSE06 single point in VASP, after one in r²SCAN+rVV10 (72 atoms): 1,336 s on 32 vCPUs (AMD EPYC).", "a crystal's single points in VASP, in r²SCAN+rVV10, r²SCAN, PBEsol and the LDA, with Bader's charges by critic2, 2 runs (6 to 12 atoms): 170 to 192 s each on 8 vCPUs (AMD EPYC).", "a crystal's one-shot HSE06 single point in VASP, after one in r²SCAN+rVV10, 2 runs (6 to 12 atoms): 230 to 351 s each on 8 vCPUs (AMD EPYC, Intel Xeon).", "a crystal's r²SCAN+rVV10 relaxation in VASP, with steps from PET-MAD (40 atoms): 2,114 s on 32 vCPUs (Intel Xeon).", "a crystal's single points in VASP, in r²SCAN+rVV10, r²SCAN, PBEsol and the LDA, with Bader's charges by critic2 (40 atoms): 1,266 s on 32 vCPUs (AMD EPYC).", "a crystal's one-shot HSE06 single point in VASP, after one in r²SCAN+rVV10 (40 atoms): 1,296 s on 16 vCPUs (AMD EPYC)."]}